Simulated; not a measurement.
{"formula": "Ti4MoC4", "space_group": "I4/m", "property": "Bader charges", "method": {"name": "r²SCAN, with Bader's analysis of the density", "program": "our DFT code", "known_error": "In our tests on over 100 crystals, our DFT code's and VASP's mean charges of an element differed by 0.01 e in the median, and by about 0.3 e at most, in perchlorates, where our DFT code's match a calculation with all the electrons."}, "notes": ["A Bader charge is not an oxidation state: in a salt it's usually smaller, and in an alloy it also counts how the atoms share the space.", "Our own script averages the atoms' charges, and gives any maximum of the density on a bond between two like atoms of a non-metal or metalloid to those atoms.", "Electrons between the atoms, as in an electride, count as an atom's unless the density has a maximum there."], "values": {"mean_charges_e": {"Ti": 1.67, "Mo": 0.74, "C": -1.85}, "mean_basin_volumes_Å3": {"Ti": 8.7, "Mo": 16.9, "C": 12.2}}, "structure": {"cell": {"a": 6.803, "c": 4.342}, "sites": [["Ti", "8h", 0.189, 0.3909, 0], ["Mo", "2a", 0, 0, 0], ["C", "8h", 0.0979, 0.7023, 0]], "relaxed_in": "r²SCAN", "starting_structure": "a calculated one from the Alexandria database"}, "ground_state": {"method": "r²SCAN", "program": "our DFT code", "energy_above_hull_meV_per_atom": 66, "magnetic_order": "none"}, "run_times": {"this_property": ["Our DFT code, r²SCAN single point with Bader charges (9 atoms, 864 k-points): 19 s on 4 vCPUs (AMD EPYC)."]}}